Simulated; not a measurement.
{"formula": "C7H12ClNO6", "space_group": "P-1", "property": "relaxed structure and formation energy", "method": {"name": "r²SCAN+rVV10", "program": "dft", "known_error": "On molecular and organic crystals with hydrogen in our tests, none with a Hubbard U, it put 14 formation energies 0.1 eV per atom below their measured enthalpies, and made volumes 5% too small, on average. Its competing phases and elements may have used any of our builds. Put on one zero, their energies agreed within 0.13 meV per atom in nine of ten, but about one magnetic run in fifty ended in another state."}, "notes": ["The hull is built from a list of measured and predicted phases of these elements, in the same method. Most of those were relaxed by a learned potential and then loosely by DFT, which in a few left the potential's cell as it was.", "The formation energy leaves out zero-point energy, which matters with so much hydrogen, and in our tests those of compounds rich in N–H bonds lay 0.06 to 0.19 eV per atom below their measured enthalpies.", "The cohesive energy is relative to free atoms, and not to free molecules.", "An organic compound can lie far above the hull and still keep, since its bonds change only over high barriers.", "The groups are judged by their atoms' distances, and leave out bonds to metals.", "A label such as C1 counts that element's sites, in the structure's order.", "The formation energy is relative to graphite, H₂ molecules, O₂ molecules, N₂ molecules and Cl₂ molecules.", "Our list of phases has no other structure of this formula, so none was compared.", "In a crystal of molecules, the gap in r²SCAN+rVV10 was typically 35 to 45% narrower than by G₀W₀ in our tests."], "structure": {"cell": {"a": 5.783, "b": 7.87, "c": 10.686, "alpha": 97.6, "beta": 95.21, "gamma": 94.48}, "sites": [["C", "2i", 0.0371, 0.2287, 0.0005], ["C", "2i", 0.077, 0.6263, 0.7621], ["C", "2i", 0.0949, 0.1535, 0.8769], ["C", "2i", 0.1157, 0.2758, 0.2279], ["C", "2i", 0.1736, 0.2067, 0.1117], ["C", "2i", 0.1591, 0.6751, 0.9891], ["C", "2i", 0.2149, 0.6031, 0.8704], ["H", "2i", 0.0176, 0.8497, 0.3938], ["H", "2i", 0.1312, 0.7162, 0.4637], ["H", "2i", 0.1502, 0.2285, 0.4153], ["H", "2i", 0.2481, 0.488, 0.6448], ["H", "2i", 0.2355, 0.7025, 0.1668], ["H", "2i", 0.3245, 0.1338, 0.104], ["H", "2i", 0.3465, 0.377, 0.3816], ["H", "2i", 0.3131, 0.0282, 0.7887], ["H", "2i", 0.2823, 0.9324, 0.5829], ["H", "2i", 0.373, 0.1676, 0.3351], ["H", "2i", 0.3635, 0.5273, 0.8649], ["H", "2i", 0.4569, 0.0959, 0.6346], ["O", "2i", 0.0255, 0.833, 0.2235], ["O", "2i", 0.0548, 0.8218, 0.4796], ["O", "2i", 0.114, 0.5597, 0.6442], ["O", "2i", 0.2818, 0.0684, 0.8781], ["O", "2i", 0.2955, 0.646, 0.0899], ["O", "2i", 0.4071, 0.9789, 0.6508], ["N", "2i", 0.2543, 0.2597, 0.3453], ["Cl", "2i", 0.4746, 0.6444, 0.3792]], "relaxed_in": "r²SCAN+rVV10", "before_relaxation": {"source": "a measured one from the Crystallography Open Database", "space_group": "P-1", "cell": {"a": 6.029, "b": 7.96, "c": 10.957, "alpha": 100.14, "beta": 97.16, "gamma": 92.92}, "sites": [["C", "2i", 0.0302, 0.2322, 0], ["C", "2i", 0.0912, 0.6234, 0.7689], ["C", "2i", 0.0937, 0.1574, 0.8783], ["C", "2i", 0.099, 0.2839, 0.2245], ["C", "2i", 0.1595, 0.2145, 0.1115], ["C", "2i", 0.1622, 0.6748, 0.9927], ["C", "2i", 0.2215, 0.6037, 0.8772], ["H", "2i", 0.0041, 0.8512, 0.4206], ["H", "2i", 0.1359, 0.7398, 0.4697], ["H", "2i", 0.1449, 0.2439, 0.3965], ["H", "2i", 0.238, 0.4967, 0.6558], ["H", "2i", 0.2501, 0.6956, 0.1576], ["H", "2i", 0.2879, 0.1547, 0.1086], ["H", "2i", 0.3104, 0.3712, 0.3755], ["H", "2i", 0.3127, 0.0453, 0.8164], ["H", "2i", 0.3236, 0.9359, 0.6078], ["H", "2i", 0.3302, 0.1906, 0.3294], ["H", "2i", 0.3489, 0.543, 0.873], ["H", "2i", 0.4697, 0.0818, 0.6525], ["O", "2i", 0.0155, 0.8337, 0.2221], ["O", "2i", 0.0575, 0.8236, 0.4904], ["O", "2i", 0.1327, 0.5576, 0.6516], ["O", "2i", 0.2807, 0.0789, 0.8867], ["O", "2i", 0.2957, 0.6472, 0.094], ["O", "2i", 0.4319, 0.9795, 0.6659], ["N", "2i", 0.2345, 0.2711, 0.3432], ["Cl", "2i", 0.4689, 0.6497, 0.3845]]}}, "values": {"formation_energy_eV_per_atom": -0.675, "energy_above_hull_meV_per_atom": 110, "cohesive_energy_eV_per_atom": 4.57, "band_gap_eV": 3.24, "gap_is_direct": true, "least_direct_gap_eV": 3.24, "density_g_per_cm3": 1.68, "volume_Å3_per_atom": 8.85, "magnetic_order": "none", "covalent_groups_of_non_metals_per_formula_unit": {"C7H8NO4": 1, "H2O": 2}, "dimensions_of_bonding": 0, "is_polar": false, "nearest_neighbours_Å": {"H–O": 0.97, "H–N": 1.04, "C–H": 1.08, "C–O": 1.25, "C–C": 1.37, "H–Cl": 2.0}, "neighbours": {"C1": "3 C (1 at 1.40, 1 at 1.42 and 1 at 1.45 Å)", "C2 and C6": "1 O at 1.33 to 1.34 Å and 2 C at 1.39 to 1.42 Å", "C3": "2 O at 1.25 and 1.31 Å (122° apart) and 1 C at 1.45 Å", "C4": "2 C at 1.37 and 1.41 Å and 1 N at 1.45 Å", "C5 and C7": "1 H at 1.08 to 1.09 Å and 2 C at 1.37 to 1.40 Å (C–C–C 120°)", "H1": "1 O at 0.98 Å, facing 1 O at 1.81 Å (O–H···O 157°)", "H2": "1 O at 0.97 Å, facing 1 Cl at 2.33 Å (O–H···Cl 135°)", "H3 and H10": "1 N at 1.04 Å, facing 1 O at 1.76 to 1.79 Å (N–H···O 169 to 173°)", "H4": "1 O at 0.99 Å, facing 1 Cl at 2.00 Å (O–H···Cl 171°)", "H5, H8 and H9": "1 O at 0.99 to 1.00 Å, facing 1 O at 1.63 to 1.75 Å (O–H···O 145 to 170°)", "H6 and H11": "1 C at 1.08 to 1.09 Å", "H7": "1 N at 1.04 Å, facing 1 Cl at 2.18 Å (N–H···Cl 155°)", "H12": "1 O at 0.99 Å, facing 1 Cl at 2.08 Å (O–H···Cl 171°)", "O1": "1 C at 1.25 Å", "O2 and O6": "2 H at 0.97 to 0.99 Å (102 to 106° apart)", "O3, O4 and O5": "1 H at 0.99 to 1.00 Å and 1 C at 1.31 to 1.34 Å", "N": "3 H at 1.04 Å and 1 C at 1.45 Å", "Cl": "1 H at 2.00 Å"}, "lowest_mixture_of_other_formulas": [{"formula": "H2O", "space_group": "R-3", "share_of_atoms": 0.444, "formation_energy_eV_per_atom": -1.067, "structure_is_from": "the Materials Project"}, {"formula": "NH4Cl", "space_group": "P-43m", "share_of_atoms": 0.222, "formation_energy_eV_per_atom": -0.706, "structure_is_from": "the Materials Project"}, {"formula": "C", "share_of_atoms": 0.222}, {"formula": "CO2", "space_group": "Pa-3", "share_of_atoms": 0.111, "formation_energy_eV_per_atom": -1.384, "structure_is_from": "the Materials Project"}], "energy_above_that_mixture_meV_per_atom": 110}, "measured": ["Measured at an unlisted temperature: a = 6.029 Å, b = 7.960 Å, c = 10.957 Å, α = 100.14°, β = 97.16° and γ = 92.92° (Naz et al., Acta Crystallographica E, 2011; COD 2229029). The relaxed volume is 6.7% smaller. In the measured cell, the relaxed fractional coordinates put every atom but H within 0.21 Å of its measured place, and every H within 0.35 Å. A measured place of H is often rough, above all where it was found with X-rays, which hardly see H and put it too near the atom that it is bonded to."], "notes_on_the_results": {"notes": ["DFT reaches this structure both by itself and after a learned potential has taken the relaxation's first steps. No distortion of lower symmetry was looked for, except any that an order of spins or orbitals brings, so the crystal may be unstable against one.", "Its volume ends 7% smaller than in the measured structure from which it began. The calculation leaves out thermal and zero-point expansion.", "The strongest bonds, judged by their lengths, form separate C₇H₈O₄N and H₂O groups and single Cl atoms, and the shortest contact between those is H–O at 1.63 Å. Between atoms other than H it is O–O at 2.62 Å.", "No moments survive from a start with parallel spins.", "The band gap is direct, at the zone-boundary point k = (0.5, 0, 0). Here k is in the reciprocal axes of the conventional cell."]}, "run_times": {"relaxation_and_ground_state": ["The learned potential PET-MAD, first guess at the structure, which DFT may not use (54 atoms): 31 s on 4 vCPUs (AMD EPYC).", "r²SCAN+rVV10 single point, 2 runs (54 atoms, 24 k-points, spin-polarised): 11 to 18 s each on 16 vCPUs (AMD EPYC).", "r²SCAN+rVV10 relaxation, 3 runs (54 atoms): from 17 s (84 k-points, 2 steps) to 29 s (24 k-points, 12 steps) on 16 vCPUs (AMD EPYC), summing to 70 s.", "r²SCAN+rVV10 single point with band energies, 3 runs (54 atoms, 24 k-points): from 11 s (bands at 32 k-points) to 19 s (bands at 81 k-points) on 16 vCPUs (AMD EPYC), summing to 44 s.", "Together these used 40 vCPU-minutes."]}}